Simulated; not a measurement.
{"formula": "TlSn2Cl6", "space_group": "C2/m", "property": "Mössbauer parameters", "of": {"nucleus": "119Sn"}, "method": {"name": "r²SCAN+rVV10", "program": "dft", "known_error": "In our tests its isomer shifts missed 27 measured ones by 0.12 mm/s on average, and its splittings were typically a quarter off, and too large for tin(II)."}, "notes": ["The parameters are for atoms at rest. Velocities are for the γ ray of 23.87 keV. The splitting has the sign of eQVzz, for the excited level's tabulated quadrupole moment Q of −132 mb (Stone, IAEA, INDC(NDS)-0833, 2021).", "The isomer shift is against CaSnO₃ or SnO₂, from the density at the nucleus by a straight line that is fitted to the measured shifts of 27 sites. How well it ranks similar crystals hasn't been tested.", "Spin–orbit coupling is left out, which can move the gradients at and beside Tl and Sn. In our tests it moved some heavy elements' by next to nothing, and Bi's in Bi₂Se₃ by over half."], "caution": "The crystal's structure or ground state is in some doubt; see the notes after the results.", "structure": {"cell": {"a": 12.559, "b": 5.226, "c": 9.827, "beta": 120.52}, "sites": [["Tl", "2a", 0, 0, 0], ["Sn", "4i", 0.1972, 0, 0.6675], ["Cl", "4i", 0.007, 0, 0.6826], ["Cl", "4i", 0.2916, 0, 0.3657], ["Cl", "4i", 0.3345, 0, 0.9587]], "relaxed_in": "r²SCAN+rVV10", "starting_structure": "a calculated one from the Alexandria database"}, "values": {"sites": {"Sn": {"isomer_shift_mm_per_s": 3.07, "quadrupole_splitting_mm_per_s": 0.64, "Vzz_1e21_V_per_m2": -7.47, "asymmetry": 0.43, "Vzz_axis": "at 44° to its shortest bond (to Cl)"}}}, "ground_state": {"method": "r²SCAN+rVV10", "program": "dft", "energy_above_hull_meV_per_atom": 127, "magnetic_order": "none"}, "notes_on_the_results": {"notes": ["By Löwdin's projections, Sn's valence shell holds 1.66 s and 1.54 p electrons, of which the p orbital along the axis of Vzz holds 0.56 electrons, and the two across it 0.49 each on average. These counts move charge from anions to cations, so they compare only between sites with like neighbours, and to about 0.03 electron. In our tests an imbalance of under 0.2 electron followed the gradient poorly. In a few test crystals an s electron was worth about +3.6 mm/s of shift, and a p electron −0.4.", "The remaining notes are on the crystal's structure and ground state.", "The crystal's relaxation moved far from the starting structure.", "In our runs, under 1% of the halogen-rich crystals that began from a measured structure were metals without moments. So the real crystal may distort, split its valences or take moments, and have a gap, though HSE06 seldom opened one in such a metal's own structure."]}, "run_times": {"this_property": ["r²SCAN+rVV10 single point with electric field gradients, 2 runs (9 atoms): 12 s (720 k-points) and 32 s (1,512 k-points) on 16 vCPUs.", "r²SCAN+rVV10 single point (9 atoms, 375 k-points): 10 s on 16 vCPUs (AMD EPYC).", "Together these used 14 vCPU-minutes."]}}